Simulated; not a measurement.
{"formula": "AgAlTe2", "space_group": "I-42d", "property": "the gap and the moments in a hybrid functional", "method": {"name": "a hybrid functional, starting from the crystal as relaxed in r²SCAN+rVV10", "program": "dft", "settings": {"hybrid": "B3LYP"}, "run_in": "B3LYP", "as_run": ["The DFT code calculated the crystal as relaxed in r²SCAN+rVV10, with no atom moved, in B3LYP, which has 20% exact exchange at every range, with parameters fitted to molecules."], "in_general": "Bands and any moments are made self-consistent in the hybrid from the ground state's magnetic order, with atoms held and without spin–orbit coupling. The less a crystal screens, the more exact exchange it needs. In our tests against 125 nonmagnetic solids' measured gaps, HSE06 was mostly nearer where PBE0 gave under 5 eV, which averaged 0.5 too wide. PBE0 was nearer above. Beyond 6.5 eV both fell short. The DFT code gives the levels and the moments, and our own scripts find the band edges among them.", "caveats": ["Spin–orbit coupling, which is left out, may narrow this gap. In our tests on 257 tellurides, pooled over methods from PBE and r²SCAN to hybrids and G₀W₀, it took 0.2 eV off the gap in the median, and up to 0.6."]}, "notes": ["The DFT code calculated the crystal as relaxed in r²SCAN+rVV10, with no atom moved, in B3LYP, which has 20% exact exchange at every range, with parameters fitted to molecules."], "values": {"band_gap_by_B3LYP_in_eV": 2.4}, "structure": {"cell": {"a": 6.344, "c": 12.019}, "sites": [["Ag", "4a", 0, 0, 0], ["Al", "4b", 0, 0, 0.5], ["Te", "8d", 0.2706, 0.25, 0.125]], "relaxed_in": "r²SCAN+rVV10", "starting_structure": "a measured one from the Crystallography Open Database"}, "notes_on_the_results": {"notes": ["Band gap (B3LYP): 2.40 eV, direct, at Γ. Spin–orbit coupling, which is left out, may narrow this gap. In our tests on 257 tellurides, pooled over methods from PBE and r²SCAN to hybrids and G₀W₀, it took 0.2 eV off the gap in the median, and up to 0.6. r²SCAN+rVV10's own gap is 1.71 eV, and direct."]}, "run_times": {"this_calculation": ["B3LYP single point with band energies (8 atoms, 75 k-points, bands at 5 k-points): 58 s on 16 vCPUs (Intel Xeon)."]}}